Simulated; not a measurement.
{"formula": "BaLa7Mg5Nb3O24", "space_group": "Cm", "property": "refractive index and optical absorption", "method": {"name": "r²SCAN by independent particles, moved to HSE06's gap, without excitons, local fields, phonons or spin–orbit coupling", "program": "dft", "known_error": "In our tests on 54 crystals with direct gaps over 1.2 eV, it missed the refractive index measured below the gap by 3% on average, while Abbe numbers were about a quarter too high, and absorption near the edge was often only half the measured."}, "notes": ["r²SCAN misplaces the f levels of La, so the transitions from or to them are unreliable.", "The onsets share the error of HSE06's gap. In our tests on 35 oxides of early transition metals to which it gave over 4 eV, HSE06's gap was always wider than the measured one, mostly an edge of absorption, by 1.0 eV on average.", "The remaining notes are on the crystal's structure and ground state.", "In a wide-gap oxide of Ti, V, Nb, Ta, Mo or W, the gap in r²SCAN is typically 0 to 15% below the measured edge of absorption, by our tests."], "structure": {"cell": {"a": 18.785, "b": 5.628, "c": 9.786, "beta": 100.27}, "sites": [["Ba", "2a", -0.0017, 0, 0.001], ["La", "2a", 0.1327, 0, 0.3804], ["La", "2a", 0.2544, 0, 0.7349], ["La", "2a", 0.3675, 0, 0.1502], ["La", "2a", 0.4925, 0, 0.5052], ["La", "2a", 0.6233, 0, 0.8862], ["La", "2a", 0.7579, 0, 0.2618], ["La", "2a", 0.8645, 0, 0.6155], ["Mg", "2a", 0.1868, 0, 0.0661], ["Mg", "2a", 0.3121, 0, 0.4425], ["Mg", "2a", 0.4365, 0, 0.8156], ["Mg", "2a", 0.6853, 0, 0.5644], ["Mg", "2a", 0.9385, 0, 0.3187], ["Nb", "2a", 0.0626, 0, 0.6883], ["Nb", "2a", 0.5618, 0, 0.1924], ["Nb", "2a", 0.8113, 0, 0.9421], ["O", "2a", 0.1451, 0, 0.8483], ["O", "2a", 0.2294, 0, 0.2721], ["O", "2a", 0.3956, 0, 0.6105], ["O", "2a", 0.4785, 0, 0.0343], ["O", "2a", 0.6458, 0, 0.3505], ["O", "2a", 0.727, 0, 0.7822], ["O", "2a", 0.8854, 0, 0.108], ["O", "2a", 0.9785, 0, 0.532], ["O", "4b", 0.015, 0.2529, 0.2897], ["O", "4b", 0.0162, 0.2571, 0.7782], ["O", "4b", 0.1109, 0.2433, 0.5895], ["O", "4b", 0.1143, 0.2627, 0.096], ["O", "4b", 0.2594, 0.2509, 0.5398], ["O", "4b", 0.2609, 0.2537, 0.0348], ["O", "4b", 0.3597, 0.2572, 0.8425], ["O", "4b", 0.3648, 0.25, 0.3454]], "relaxed_in": "r²SCAN", "starting_structure": "a calculated one from the Materials Project"}, "values": {"refractive_index_at_long_wavelengths": 2.09, "electronic_permittivity": 4.37, "refractive_index_at_589_nm": 2.14, "refractive_index_at_589_nm_by_polarisation": {"at 43° from c": 2.12, "along b": 2.13, "at 32° from a": 2.17}, "birefringence_at_long_wavelengths": 0.044, "birefringence_at_589_nm": 0.046, "abbe_number": 32, "onset_of_direct_absorption_at_1_per_μm_eV": 4.82, "onset_above_band_gap_eV": 0.31, "onset_of_direct_absorption_at_10_per_μm_eV": 5.23, "direct_absorption_at_589_nm_per_μm": 0, "efficiency_of_an_ideal_solar_cell_0.5_μm_thick_by_direct_absorption_percent": 0.0}, "ground_state": {"method": "r²SCAN", "program": "dft", "energy_above_hull_meV_per_atom": 19, "magnetic_order": "none"}, "notes_on_the_results": {"notes": ["Every transition is moved up by 1.01 eV, which makes the least direct gap 4.51 eV, as in HSE06. That is also its band gap. The calculated cell is nearly 4 copies of a smaller one, whose bands it folds together, so the least direct gap here may be an indirect gap of that smaller cell.", "The transition across r²SCAN's least direct gap, at Γ in this cell's folded zone, is forbidden or nearly so: its Kane energy 2|p|²/m is under 0.01 eV. The first transition at that point whose mean Kane energy is 1 eV or more lies 1.10 eV higher.", "Direct absorption that is under 1 per μm, but can still matter in a thick piece, begins at the least direct gap of 4.51 eV.", "Some polarisation reaches 1 per μm at 4.78 eV, and at 4.88 eV all of them do, a spread of 0.11 eV. The first polarisation lies at 30° from c and the last along b, 90° apart.", "Up to 12 eV, the mean ε₂, smoothed by 0.1 eV, has peaks of 5.5 at 6.5 eV and 6.3 at 9.5 eV.", "The remaining notes are on the crystal's structure and ground state.", "Another structure of this formula, one from the Materials Project in space group P1, lies 5 meV per atom below the crystal."]}, "run_times": {"this_property": ["HSE06 single point with band energies (40 atoms, 12 k-points, bands at 3 k-points): 92 s on 16 vCPUs (Intel Xeon).", "r²SCAN single point with independent-particle optics (40 atoms, 36 k-points, 377 bands, k·p interpolation between the k-points): 3.4 min on 16 vCPUs (Intel Xeon).", "r²SCAN single point with independent-particle optics (40 atoms, 36 k-points, 1 k-point for the optics, 170 empty bands): 58 s on 16 vCPUs (Intel Xeon).", "Together these used 94 vCPU-minutes."]}}